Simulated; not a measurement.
{"formula": "SrMg2Pd2", "space_group": "I4/mmm", "property": "optical response and colour of a metal", "method": {"name": "r²SCAN", "program": "dft", "known_error": "In our tests on 21 metals, its reflectance near 633 nm missed the measured one by 4 percentage points in the median, but by 19 to 28 in copper, TiN and AuAl₂, and in an earlier test by 38 in VN."}, "notes": ["The spectrum is that of independent particles, without local fields or spin–orbit coupling. The free electrons' damping isn't calculated, but taken as 0.1 eV. The transitions between bands are smeared by 0.1 eV, and their lifetimes, which would smooth peaks and dips, are left out.", "A reflectance is a flat surface's at normal incidence, and the colour is that of its mirror reflection in daylight. They and ε are means over polarisations. The film is free-standing and has that mean ε, and the sunlight is AM1.5G. The sphere is far smaller than the wavelength, and a value for a range is a mean over photon energy.", "The lowest plasmon is taken as the first energy at which ε₁ rises through zero with an ε₂ under 2, or under 5 if that zero is sharp. The strongest peak of energy loss can lie far higher."], "values": {"unscreened_plasma_energy_of_free_electrons_eV": 4.78, "least_unscreened_plasma_energy_over_polarisations_eV": 4.5, "polarisation_of_plasmon_and_onset": "none, as they are those of the mean ε", "lowest_plasmon_eV": 6.86, "interband_onset_eV": null, "reflectance_percent": {"450 nm": 54, "550 nm": 68, "633 nm": 73, "650 nm": 73}, "permittivity_at_633_nm": {"ε1": -11, "ε2": 8.3}, "interband_ε2": {"0.5 eV": 70, "0.75 eV": 47, "1 eV": 30, "1.25 eV": 20, "1.5 eV": 14, "2 eV": 7.5, "3 eV": 4.9, "5 eV": 3.0}, "plasmonic_quality_−ε1/ε2_at_633_nm": 1.4, "colour_CIELAB": {"L*": 86, "a*": 0, "b*": 11, "C*": 11}, "sunlight_absorbed_by_an_opaque_piece_percent": 28, "daylight_through_a_10_nm_film_percent": 47, "width_of_hyperbolic_range_eV": 0.0, "absorption_of_a_small_sphere_in_water_um2_per_um3": {"400 to 700 nm": 39, "700 to 1350 nm": 4.1}, "mean_interband_ε2_from_800_to_2500_nm": 33}, "structure": {"cell": {"a": 4.565, "c": 21.53}, "sites": [["Sr", "4e", 0, 0, 0.134], ["Mg", "4c", 0, 0.5, 0], ["Mg", "4e", 0, 0, 0.3088], ["Pd", "4d", 0, 0.5, 0.25], ["Pd", "4e", 0, 0, 0.4334]], "relaxed_in": "r²SCAN", "starting_structure": "a calculated one from the Alexandria database"}, "ground_state": {"method": "r²SCAN", "program": "dft", "energy_above_hull_meV_per_atom": 73, "magnetic_order": "none"}, "notes_on_the_results": {"notes": ["The free electrons' plasma energy is 4.78 eV (4.9 across c and 4.5 along c). With the transitions between bands, the lowest plasmon lies at 6.86 eV, where the mean ε₁ rises through zero and ε₂, with the free electrons' part, is 1.3. By axis, the lowest plasmons are: 6.83 eV across c and 6.91 eV along c.", "The mean ε₂ of the transitions between bands is already over 1 at 0.3 eV, the lowest energy that is looked at, so no onset is given. A clear window, in which it stays under 1 just above the plasmon, is looked for only where the plasmon lies under 5 eV.", "At 633 nm, depending on the polarisation, it reflects 71% across c and 77% along c, a contrast of 6 points.", "The absorption of a small sphere of it in water has no strong, clear peak between 0.5 and 5 eV, but rises to 129 μm² per μm³ by 5 eV. The sphere's plasmon needs ε₁ near −3.5 and a small ε₂.", "From 6.84 eV to 6.91 eV, ε₁ is negative for one polarisation and positive for another. But to count as hyperbolic it has to be larger in size than ε₂ in both, and no such range is 0.05 eV wide. Within that stretch it comes nearest at 6.88 eV, where ε is 0.05 + 1.3i across c and −0.05 + 1.2i along c."]}, "run_times": {"this_property": ["r²SCAN single point with independent-particle optics (10 atoms, 256 k-points, 128-point k-mesh for the optics, 163 bands, k·p interpolation between the k-points): 2.2 min on 4 vCPUs (Intel Xeon)."]}}